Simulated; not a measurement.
{"formula": "CsKSiSe2S", "space_group": "C2/m", "property": "Bader charges", "method": {"name": "r²SCAN+rVV10, with Bader's analysis of the density", "program": "our DFT code", "known_error": "In our tests on over 100 crystals, our DFT code's and VASP's mean charges of an element differed by 0.01 e in the median, and by about 0.3 e at most, in perchlorates, where our DFT code's match a calculation with all the electrons."}, "notes": ["A Bader charge is not an oxidation state: in a salt it's usually smaller, and in an alloy it also counts how the atoms share the space.", "Our own script averages the atoms' charges, and gives any maximum of the density on a bond between two like atoms of a non-metal or metalloid to those atoms.", "The remaining notes are on the crystal's structure and ground state.", "The gap in r²SCAN+rVV10 is typically 20 to 30% too narrow, by our tests."], "values": {"mean_charges_e": {"Cs": 0.8, "K": 0.83, "Si": 2.44, "Se": -1.32, "S": -1.43}, "mean_basin_volumes_Å3": {"Cs": 38.8, "K": 22.9, "Si": 7.4, "Se": 44.1, "S": 34.9}}, "structure": {"cell": {"a": 13.846, "b": 7.025, "c": 10.1, "beta": 128.46}, "sites": [["Cs", "4i", 0.209, 0, 0.8227], ["K", "4i", 0.4182, 0, 0.642], ["Si", "4i", 0.1167, 0, 0.1797], ["Se", "4i", 0.1152, 0, 0.3975], ["Se", "4i", 0.3029, 0, 0.2469], ["S", "4g", 0, 0.2305, 0]], "relaxed_in": "r²SCAN+rVV10", "starting_structure": "a calculated one from the Open Quantum Materials Database"}, "ground_state": {"method": "r²SCAN+rVV10", "program": "our DFT code", "energy_above_hull_meV_per_atom": 5, "magnetic_order": "none"}, "run_times": {"this_property": ["Our DFT code, r²SCAN+rVV10 single point with Bader charges (12 atoms, 108 k-points): 14 s on 16 vCPUs (Intel Xeon)."]}}